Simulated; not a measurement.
{"film": "amorphous MgAl₂O₄", "guest": "Cr", "charge": "+2", "method": "Plane-wave PAW DFT in our DFT code, at Γ, in fixed periodic cells with one added atom of the guest. Many starts were proposed by a learned potential, and r²SCAN found every structure here, with a cutoff of 330 eV, coarse grids and a held total spin. Energies are single points at those structures, with a free spin and the program's search for lower electronic states, in r²SCAN, r²SCAN+rVV10 and PBEsol at 570 eV, and in HSE06 and DD-PBE0 at 510 eV. (The cutoffs are smooth, and the program's warnings quote their upper ends, 10% higher.) Another method may prefer another site, spin or path than r²SCAN's. DD-PBE0 is PBE0 with 1/ε∞ of exact exchange, here 0.36. A full shell with a wide gap was tested for a magnetic state only in r²SCAN. There is no spin–orbit coupling, and no thermal or zero-point term. A cell's highest filled and lowest empty Kohn–Sham levels are given where they lie at the guest, shifted for its images, which can put them outside the gap.", "cells": "The film is modelled by 6 periodic cells, with no surface, which were chosen from 8 for a low energy and a wide gap. First the learned potential PET-MAD-S 1.6 quenched them from the melt at a median rate of about 60 K/ps, with springs to keep hot anions from pairing. r²SCAN, in an earlier build of our DFT code, then aged each by keeping whichever of over 100 local disturbances lowered it, and r²SCAN+rVV10 relaxed it to zero stress. This record uses 2 of them.", "check_against_measurements": "This film and charge haven't been checked. In the method's main check, which it missed, singly charged ions' barriers in SiO₂ and As₂Se₃ were about a quarter too low. Six looser comparisons were from 56% too low to 31% too high, and four disputed or doubtful measurements were missed by factors of 2 to 9.", "known_errors": "Cells' barriers scatter by a median 21% of their mean. A missed chain leaves a barrier too high, and a missed site too low. Searched twice as hard from another seed, 11 barriers under 2.8 eV moved by a mean of 7% (37% at worst). Higher ones are usually too high: 11 moved by a mean of 12% (39% at worst), mostly downwards. The RPA, at r²SCAN's structures, differed from 113 full shells' barriers by a mean of 4%, and VASP's r²SCAN from 14 barriers by 1%. In cells four times as large, 9 barriers at charge +1 moved by a mean of 1.4%, and 3 other saddles weren't found again. Real films have rarer and deeper traps, and other defects, than a few small cells do.", "film_alone": {"atoms_in_a_cell": {"Al": 30, "Mg": 15, "O": 60}, "density_g_per_cm3": 3.11, "r²SCAN_permittivity_at_Γ_as_a_median_of_three_cells": {"static": 8.49, "optical": 2.79}, "gap_at_Γ_eV": {"r²SCAN": 4.29, "r²SCAN+rVV10": 4.22, "PBEsol": 3.54, "HSE06": 5.33, "DD-PBE0": 7.17}}, "definitions": "A cell's barrier is the highest top on the lowest chain of hops found that takes the guest from its lowest site to a site at least 10 Å away, and counts from the lowest site. The search, in r²SCAN, pulled the guest from the low sites in many directions, ran elastic bands between some of them, converged the saddles that mattered, and relaxed to both sides of each. The other methods were run only at the first site and r²SCAN's one or two highest tops, so they can miss their own highest. It's that atom's own barrier, with no field and no other defect. The charge is the whole cell's, and the barrier has no correction for its images. The film's strain energy is that of its atoms as they stand, with the guest taken away, over the untouched film. Its lasting change compares the last site with the first, each emptied and relaxed. Two of the film's atoms count as bonded up to 0.33 Å over their covalent radii's sum, unless both are Si, Ge, B or P and they share two or more N, O or C neighbours. A bond is listed as broken or made only if their distance also changes by over 0.5 Å, and a metal's contacts with metals, Si or Ge aren't listed.", "this_charge's_mean_energy_over_the_stablest_at_mid-gap_eV": {"r²SCAN": 0.0, "HSE06": 0.0}, "mean_barrier_eV": {"r²SCAN": 2.16, "r²SCAN+rVV10": 2.17, "PBEsol": 2.01, "HSE06": 2.1, "DD-PBE0": 2.08}, "methods_spread_percent_of_r²SCAN's": 7, "methods_agree_on_the_cells'_order": true, "rates": {"about": "log₁₀ of the rate a second of such a move, from each method's mean barrier, with an assumed prefactor of 10¹³ a second, no field, and the film and the charge unchanged. An error of 0.2 eV is 1.5 powers of ten at 400 °C.", "100 °C": {"r²SCAN": -16.2, "r²SCAN+rVV10": -16.3, "PBEsol": -14.1, "HSE06": -15.4, "DD-PBE0": -15.1, "r²SCAN's_slowest_and_fastest_cells": [-18.4, -14.0]}, "400 °C": {"r²SCAN": -3.2, "r²SCAN+rVV10": -3.2, "PBEsol": -2.0, "HSE06": -2.7, "DD-PBE0": -2.6, "r²SCAN's_slowest_and_fastest_cells": [-4.4, -2.0]}}, "by_cell": {"cell 1": {"search": "279 pulls and 9 bands met 94 sites and 21 converged saddles, in 8,627 force calls, of which the last 4,443 gained little or nothing.", "barrier_eV": {"r²SCAN": 2.33, "r²SCAN+rVV10": 2.34, "PBEsol": 2.21, "HSE06": 2.21, "DD-PBE0": 2.15}, "r²SCAN": {"lowest_site": {"film's_bonds_changed": {"broken": {"Mg–O": 1}}, "neighbours_Å": "O 1.96, O 2.00, O 2.11, O 2.32, O 2.32, Al 2.55", "guest's_Bader_charge_e": 1.4, "cell's_moment_μB": 4.0, "guest's_Hirshfeld_moment_μB": 3.55, "highest_filled_level": {"over_the_film's_valence_edge_eV": 1.09, "share_on_the_guest": 0.78}, "lowest_empty_level": {"over_the_film's_valence_edge_eV": 3.17, "share_on_the_guest": 0.65}, "film's_strain_energy_eV": 2.56, "atoms_within_3.6_Å_of_the_guest_xyz": "O -0.95 -0.68 1.58; O -1.71 -0.45 -0.93; O 1.08 -0.34 -1.78; O 1.93 -0.25 1.25; O 0.43 2.28 0.05; Al 2.45 -0.51 -0.50; Al -2.18 -1.71 0.70; O 1.74 -2.32 -0.53; Mg 0.82 -1.55 2.39; Al -0.93 2.66 -1.08; Al -1.37 -0.16 -2.78; Al -3.03 0.71 -0.51; O -1.52 1.59 -2.35; Al 0.81 -2.24 -2.21; Al -1.27 0.36 3.00; O -2.40 2.25 0.04; O 2.91 1.22 -0.94; Al 2.18 2.62 -0.18; O -1.74 -3.09 -0.33"}, "highest_top": {"distance_from_the_lowest_site_Å": 6.0, "film's_bonds_changed_since_then": {"broken": {"Al–O": 2, "Mg–O": 4}, "made": {"Al–O": 5, "Mg–O": 4}}, "neighbours_Å": "O 2.02, O 2.09, O 2.10, O 2.15, O 2.56, Mg 2.57", "guest's_Bader_charge_e": 1.41, "cell's_moment_μB": 4.0, "guest's_Hirshfeld_moment_μB": 3.61, "highest_filled_level": {"over_the_film's_valence_edge_eV": 0.8, "share_on_the_guest": 0.76}, "lowest_empty_level": {"over_the_film's_valence_edge_eV": 2.65, "share_on_the_guest": 0.74}, "film's_strain_energy_eV": 4.4, "atoms_within_3.6_Å_of_the_guest_xyz": "O -0.89 -1.39 1.16; O 0.02 -1.01 -1.83; O -0.73 1.48 -1.30; O 0.53 0.95 1.86; O 2.17 0.72 -1.16; Mg 0.84 2.35 -0.64; Mg 0.34 -0.86 2.67; Al -0.92 0.33 -2.65; Al -0.50 -2.86 0.22; Al 1.80 -0.66 -2.37; O -2.76 1.32 0.38; O -0.77 3.12 0.76; Al -0.53 2.32 2.29; O 0.85 -3.12 -0.76; O -2.74 -0.48 -1.89; Al -2.66 -1.48 1.78; Al -2.00 2.87 -0.55; O -1.69 -2.96 -1.14"}, "hops": [{"top_eV": 1.78, "neighbours_at_the_top_Å": "O 1.96, O 1.99, O 2.04, O 2.12, O 2.46, Mg 2.47, O 2.48", "next_site_eV": 0.07, "neighbours_there_Å": "O 1.96, O 2.01, O 2.09, O 2.31, O 2.36", "guest_moves_Å": 0.1, "film's_largest_move_Å": 0.7, "lesser_sites_passed": 1}, {"top_eV": 0.75, "neighbours_at_the_top_Å": "O 1.98, O 2.07, O 2.14, O 2.18, O 2.39, Al 2.54", "next_site_eV": 0.58, "neighbours_there_Å": "O 1.99, O 1.99, O 2.03, O 2.08", "guest_moves_Å": 1.2, "film's_largest_move_Å": 1.1}, {"top_eV": 2.08, "neighbours_at_the_top_Å": "O 1.85, O 1.97, O 1.97, O 2.31, O 2.34", "next_site_eV": 0.77, "neighbours_there_Å": "O 1.93, O 2.02, O 2.07, O 2.15, O 2.29", "guest_moves_Å": 3.8, "film's_largest_move_Å": 0.7, "lesser_sites_passed": 2}, {"top_eV": 2.33, "neighbours_at_the_top_Å": "O 2.02, O 2.09, O 2.10, O 2.15, O 2.56, Mg 2.57", "next_site_eV": 0.39, "neighbours_there_Å": "O 1.96, O 2.01, O 2.02, O 2.15, O 2.61, O 2.62", "guest_moves_Å": 4.7, "film's_largest_move_Å": 1.3, "lesser_sites_passed": 3}, {"top_eV": 1.07, "neighbours_at_the_top_Å": "O 1.93, O 2.02, O 2.02, O 2.50, O 2.56", "next_site_eV": 0.57, "neighbours_there_Å": "O 1.96, O 2.00, O 2.16, O 2.30, O 2.34", "guest_moves_Å": 1.9, "film's_largest_move_Å": 1.2, "lesser_sites_passed": 1}], "film's_bonds_changed_at_the_end": {"broken": {"Al–O": 1}, "made": {"Al–O": 3, "Mg–O": 1}}, "lasting_change_in_the_film_eV": 0.82}}, "cell 2": {"search": "5 paths that a learned potential proposed, 225 pulls and 10 bands met 95 sites and 16 converged saddles, in 7,204 force calls, of which the last 3,666 gained little or nothing.", "barrier_eV": {"r²SCAN": 2.0, "r²SCAN+rVV10": 2.0, "PBEsol": 1.81, "HSE06": 1.99, "DD-PBE0": 2.01}, "r²SCAN": {"lowest_site": {"film's_bonds_changed": "none", "neighbours_Å": "O 2.04, O 2.07, O 2.12, O 2.13", "guest's_Bader_charge_e": 1.43, "cell's_moment_μB": 4.0, "guest's_Hirshfeld_moment_μB": 3.67, "highest_filled_level": {"over_the_film's_valence_edge_eV": 0.12, "share_on_the_guest": 0.82}, "lowest_empty_level": {"over_the_film's_valence_edge_eV": 2.59, "share_on_the_guest": 0.73}, "film's_strain_energy_eV": 2.5, "atoms_within_3.6_Å_of_the_guest_xyz": "O 0.27 0.07 2.02; O 1.80 1.01 -0.02; O -2.10 0.29 -0.03; O -0.50 -0.41 -2.02; Al -2.02 0.47 -1.81; Mg 2.32 0.57 1.97; Al 1.36 2.78 0.02; O 0.00 2.96 1.14; Mg -2.72 -1.67 0.22; Al -0.21 1.92 2.60; Al -0.82 -1.04 2.98; O 2.06 -0.35 -2.53; Al 2.84 0.78 -1.54; Al -2.71 1.74 0.91; O -1.92 1.40 2.40; O -1.86 -2.07 1.94; Al -0.73 -2.20 -2.51; O 0.85 3.03 -1.63; O -1.95 2.19 -2.05; O -2.12 -2.56 -1.39"}, "highest_top": {"distance_from_the_lowest_site_Å": 6.4, "film's_bonds_changed_since_then": {"broken": {"Mg–O": 2}, "made": {"Mg–O": 1}}, "neighbours_Å": "O 1.94, O 1.97, O 2.13, O 2.28, O 2.39", "guest's_Bader_charge_e": 1.41, "cell's_moment_μB": 4.0, "guest's_Hirshfeld_moment_μB": 3.56, "highest_filled_level": {"over_the_film's_valence_edge_eV": 0.79, "share_on_the_guest": 0.78}, "lowest_empty_level": {"over_the_film's_valence_edge_eV": 2.46, "share_on_the_guest": 0.69}, "film's_strain_energy_eV": 3.19, "atoms_within_3.6_Å_of_the_guest_xyz": "O -0.34 0.20 -1.90; O 0.50 -1.21 1.47; O 2.08 0.47 0.06; O -2.27 -0.22 -0.01; O -0.52 1.23 1.99; Al 2.07 -0.40 1.63; Al -2.03 0.57 -1.64; Mg 1.46 1.14 -2.02; Mg -1.27 -0.77 2.34; O 0.94 -2.39 -1.55; Al 0.02 -1.33 -2.98; Al 0.28 -3.01 1.45; O 0.68 3.14 -1.01; O -1.53 -2.75 1.47; Al -1.91 2.29 1.82; O -1.59 -2.17 -2.29; Mg -2.41 -2.57 -0.35"}, "hops": [{"top_eV": 1.19, "neighbours_at_the_top_Å": "O 2.05, O 2.07, O 2.30, O 2.51, O 2.56", "next_site_eV": 0.66, "neighbours_there_Å": "O 1.99, O 2.07, O 2.08, O 2.09", "guest_moves_Å": 2.6, "film's_largest_move_Å": 0.4, "lesser_sites_passed": 1}, {"top_eV": 1.97, "neighbours_at_the_top_Å": "O 1.95, O 1.97, O 2.06, O 2.43", "next_site_eV": 1.15, "neighbours_there_Å": "O 2.01, O 2.04, O 2.12, O 2.19, O 2.33", "guest_moves_Å": 3.1, "film's_largest_move_Å": 0.5}, {"top_eV": 2.0, "neighbours_at_the_top_Å": "O 1.94, O 1.97, O 2.13, O 2.28, O 2.39", "next_site_eV": 1.3, "neighbours_there_Å": "O 1.90, O 1.99, O 2.11, O 2.12, O 2.23", "guest_moves_Å": 2.7, "film's_largest_move_Å": 0.9, "lesser_sites_passed": 1}, {"top_eV": 1.92, "neighbours_at_the_top_Å": "O 1.91, O 2.00, O 2.05, O 2.22, O 2.44", "next_site_eV": 0.0, "neighbours_there_Å": "O 2.04, O 2.07, O 2.12, O 2.13", "guest_moves_Å": 4.0, "film's_largest_move_Å": 0.6, "lesser_sites_passed": 2}], "film's_bonds_changed_at_the_end": "none", "lasting_change_in_the_film_eV": 0.0}}}, "doubts": ["Some of these results are doubtful; see the notes after them."], "notes_on_the_results": {"doubts": ["In cell 1 the guest leaves the film damaged, so a lower way probably exists, which may be a collective one."]}, "run_times": ["further relaxations at one charge, in r²SCAN at the searches' cutoff, in our DFT code, 2 runs (106 atoms): 97 to 123 s each on one H100.", "a stretch of the search for hops, in r²SCAN at the searches' cutoff, in our DFT code, 3 runs (106 atoms): 612 to 1,628 s each on one H100.", "single points in r²SCAN, with the search for lower states, in our DFT code, 7 runs (105 to 106 atoms): 80 to 551 s each on 8 vCPUs (AMD EPYC 9755).", "single points in r²SCAN, then r²SCAN+rVV10, then PBEsol, with the search for lower states, in our DFT code, 5 runs (106 atoms): 178 to 269 s each on 8 vCPUs (AMD EPYC 9755).", "single points in HSE06, then DD-PBE0, with the search for lower states, in our DFT code, 5 runs (106 atoms): 27 to 60 s each on one H100.", "relaxations of the film with the guest taken out, in r²SCAN at the searches' cutoff, in our DFT code, 2 runs (105 atoms): 161 to 275 s each on 4 vCPUs (AMD EPYC 9755).", "searches for saddles and their ends with a learned potential, and not DFT, 2 runs (106 atoms): 437 to 480 s each on one shared H100.", "saddles from proposed paths, in r²SCAN at the searches' cutoff, in our DFT code (106 atoms): 98 s on one H100."]}